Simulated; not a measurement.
{"series": "O replaced by 2 F, on fluorinated monoclinic ZrO₂(001), with 7.5 bridging F per nm²", "what_changes": "the coverage", "about": "These values are gathered from the members' own records, and the series may have further members that aren't given here. A pair of members is compared in the methods that have both. The methods disagree on it if two put it in opposite orders, each by more than any stated margin, and it's otherwise too close to tell if one is within that margin. Signs are counted likewise. A percentage is null where the mean size is within the margin. Agreement between methods doesn't show that they're right.", "quantities": [{"quantity": "the mean energy of O(surface) + 2 HF(g) → 2 F(surface) + H₂O(g), in eV", "methods_and_checks": ["r²SCAN+rVV10, on the lowest structures that a search on learned potentials and DFT's relaxations found. A mean or a change counts from the starting surface. RPBE, rev-vdW-DF2 and HSE06 are single points on the r²SCAN+rVV10 structures and lattice, and of those only rev-vdW-DF2 has dispersion. The cell keeps the untreated lattice, so a modified layer can be strained. Energies have no zero-point, thermal or spin–orbit terms, and none is a barrier. These values haven't been checked against measurements."], "members": [{"member": "0.9 per nm², or 1/4 for each (1×1) cell of the unreconstructed face", "note": "Back bonds broken in the cell, besides those of the atoms that were exchanged: 2 (1 of them to the starting surface's bridging OH, NHₓ or F). Added atoms that lie beneath a neighbour: 0. New bonds among the surface's own atoms: 1 Zr–F and 1 Zr–O.", "r²SCAN+rVV10": -1.88, "RPBE": -1.27, "rev-vdW-DF2": -1.63, "HSE06": -1.6}, {"member": "1.9 per nm², or 1/2 for each (1×1) cell of the unreconstructed face", "note": "Back bonds broken in the cell, besides those of the atoms that were exchanged: 2 (1 of them to the starting surface's bridging OH, NHₓ or F). Added atoms that lie beneath a neighbour: 0. New bonds among the surface's own atoms: 1 Zr–F and 1 Zr–O. A structure with no broken back bond, and no added atom beneath a neighbour, is within 0.01 eV for each added atom, which is too near to rank.", "r²SCAN+rVV10": -1.82, "RPBE": -1.25, "rev-vdW-DF2": -1.59, "HSE06": -1.56}, {"member": "2.8 per nm², or 3/4 for each (1×1) cell of the unreconstructed face", "note": "Back bonds broken in the cell, besides those of the atoms that were exchanged: 2 (1 of them to the starting surface's bridging OH, NHₓ or F). Added atoms that lie beneath a neighbour: 0. New bonds among the surface's own atoms: 1 Zr–O and 1 Zr–F. A structure with no broken back bond, and no added atom beneath a neighbour, is within 0.01 eV for each added atom, which is too near to rank.", "r²SCAN+rVV10": -1.77, "RPBE": -1.2, "rev-vdW-DF2": -1.54, "HSE06": -1.51}, {"member": "3.7 per nm², or 1 for each (1×1) cell of the unreconstructed face", "note": "The added atoms lie on the surface, and break none of its back bonds.", "r²SCAN+rVV10": -1.75, "RPBE": -1.18, "rev-vdW-DF2": -1.51, "HSE06": -1.49}, {"member": "5.6 per nm², or 3/2 for each (1×1) cell of the unreconstructed face", "note": "Back bonds broken in the cell, besides those of the atoms that were exchanged: 0. Added atoms that lie beneath a neighbour: 4.", "r²SCAN+rVV10": -1.58, "RPBE": -0.89, "rev-vdW-DF2": -1.32, "HSE06": -1.22}], "agreement": {"margin": 0.03, "all methods": {"on_each_member's_sign": {"agree": 5, "disagree": 0}, "on_each_pair's_order": {"agree": 8, "disagree": 0, "too_close_to_tell": 2}}, "RPBE against r²SCAN+rVV10": {"on_each_member's_sign": {"agree": 5, "disagree": 0}, "on_each_pair's_order": {"agree": 8, "disagree": 0, "too_close_to_tell": 2}, "mean_difference": 0.602, "mean_absolute_difference_as_percent_of_the_mean_size": 34.2, "mean_absolute_difference_in_changes_between_members_as_percent_of_their_mean_size": 41.8}, "rev-vdW-DF2 against r²SCAN+rVV10": {"on_each_member's_sign": {"agree": 5, "disagree": 0}, "on_each_pair's_order": {"agree": 9, "disagree": 0, "too_close_to_tell": 1}, "mean_difference": 0.242, "mean_absolute_difference_as_percent_of_the_mean_size": 13.7, "mean_absolute_difference_in_changes_between_members_as_percent_of_their_mean_size": 11.9}, "HSE06 against r²SCAN+rVV10": {"on_each_member's_sign": {"agree": 5, "disagree": 0}, "on_each_pair's_order": {"agree": 9, "disagree": 0, "too_close_to_tell": 1}, "mean_difference": 0.284, "mean_absolute_difference_as_percent_of_the_mean_size": 16.1, "mean_absolute_difference_in_changes_between_members_as_percent_of_their_mean_size": 32.8}}}, {"quantity": "the rise of the vacuum level over the slab's inside, in eV", "methods_and_checks": [{"for": ["0.9 per nm², or 1/4 for each (1×1) cell of the unreconstructed face", "1.9 per nm², or 1/2 for each (1×1) cell of the unreconstructed face", "2.8 per nm², or 3/4 for each (1×1) cell of the unreconstructed face", "5.6 per nm², or 3/2 for each (1×1) cell of the unreconstructed face"], "about": "r²SCAN+rVV10, on the lowest structures that a search on learned potentials and DFT's relaxations found. A mean or a change counts from the starting surface. RPBE, rev-vdW-DF2 and HSE06 are single points on the r²SCAN+rVV10 structures and lattice, and of those only rev-vdW-DF2 has dispersion. The cell keeps the untreated lattice, so a modified layer can be strained. Energies have no zero-point, thermal or spin–orbit terms, and none is a barrier. These values haven't been checked against measurements. A rebuilt layer's shift of levels depends on the structure that its search ended in, which all the methods share. In 76 such layers a second search moved it by a mean 22% (0.24 eV) in r²SCAN+rVV10, and by up to 2 eV, with a change of sign. It moved 78 plain overlayers' shifts by a mean 4%, and seven of those by 0.05 to 0.5 eV."}, {"for": ["3.7 per nm², or 1 for each (1×1) cell of the unreconstructed face"], "about": "r²SCAN+rVV10, on the lowest structures that a search on learned potentials and DFT's relaxations found. A mean or a change counts from the starting surface. RPBE, rev-vdW-DF2 and HSE06 are single points on the r²SCAN+rVV10 structures and lattice, and of those only rev-vdW-DF2 has dispersion. The cell keeps the untreated lattice, so a modified layer can be strained. Energies have no zero-point, thermal or spin–orbit terms, and none is a barrier. These values haven't been checked against measurements."}], "members": [{"member": "0.9 per nm², or 1/4 for each (1×1) cell of the unreconstructed face", "r²SCAN+rVV10": 0.29, "RPBE": 0.28, "rev-vdW-DF2": 0.27, "HSE06": 0.31}, {"member": "1.9 per nm², or 1/2 for each (1×1) cell of the unreconstructed face", "r²SCAN+rVV10": 0.63, "RPBE": 0.61, "rev-vdW-DF2": 0.6, "HSE06": 0.67}, {"member": "2.8 per nm², or 3/4 for each (1×1) cell of the unreconstructed face", "r²SCAN+rVV10": 0.95, "RPBE": 0.92, "rev-vdW-DF2": 0.89, "HSE06": 1.0}, {"member": "3.7 per nm², or 1 for each (1×1) cell of the unreconstructed face", "r²SCAN+rVV10": 1.32, "RPBE": 1.27, "rev-vdW-DF2": 1.25, "HSE06": 1.4}, {"member": "5.6 per nm², or 3/2 for each (1×1) cell of the unreconstructed face", "r²SCAN+rVV10": 1.2, "RPBE": 1.16, "rev-vdW-DF2": 1.13, "HSE06": 1.29}], "agreement": {"margin": 0.03, "all methods": {"on_each_member's_sign": {"agree": 5, "disagree": 0}, "on_each_pair's_order": {"agree": 10, "disagree": 0}}, "RPBE against r²SCAN+rVV10": {"on_each_member's_sign": {"agree": 5, "disagree": 0}, "on_each_pair's_order": {"agree": 10, "disagree": 0}, "mean_difference": -0.03, "mean_absolute_difference_as_percent_of_the_mean_size": 3.4, "mean_absolute_difference_in_changes_between_members_as_percent_of_their_mean_size": 3.8}, "rev-vdW-DF2 against r²SCAN+rVV10": {"on_each_member's_sign": {"agree": 5, "disagree": 0}, "on_each_pair's_order": {"agree": 10, "disagree": 0}, "mean_difference": -0.05, "mean_absolute_difference_as_percent_of_the_mean_size": 5.7, "mean_absolute_difference_in_changes_between_members_as_percent_of_their_mean_size": 5.3}, "HSE06 against r²SCAN+rVV10": {"on_each_member's_sign": {"agree": 5, "disagree": 0}, "on_each_pair's_order": {"agree": 10, "disagree": 0}, "mean_difference": 0.056, "mean_absolute_difference_as_percent_of_the_mean_size": 6.4, "mean_absolute_difference_in_changes_between_members_as_percent_of_their_mean_size": 6.8}}}, {"quantity": "the energy to take off ZrF₄(g), in eV", "methods_and_checks": ["r²SCAN+rVV10. Each value is one local removal from the lowest structure that a search found, with ligands from within 5 Å. What stays behind was only relaxed, so a value is an upper bound, and can jump by several eV between members with the atom that was within reach and how well its hole heals. All the methods share those structures, so their agreement doesn't make such a jump a trend in etching. None has been checked against a measurement. RPBE, rev-vdW-DF2 and HSE06 are single points on the r²SCAN+rVV10 structures and lattice, and of those only rev-vdW-DF2 has dispersion. The cell keeps the untreated lattice, so a modified layer can be strained. Energies have no zero-point, thermal or spin–orbit terms, and none is a barrier."], "members": [{"member": "0.9 per nm², or 1/4 for each (1×1) cell of the unreconstructed face", "note": "Bonds cut: 3 Zr–O and 3 Zr–F. It had 4 of its 4 ligands already.", "r²SCAN+rVV10": 5.08, "RPBE": 2.13, "rev-vdW-DF2": 4.19, "HSE06": 3.79}, {"member": "1.9 per nm², or 1/2 for each (1×1) cell of the unreconstructed face", "note": "Bonds cut: 3 Zr–O and 3 Zr–F. It had 4 of its 4 ligands already.", "r²SCAN+rVV10": 4.66, "RPBE": 1.79, "rev-vdW-DF2": 3.8, "HSE06": 3.36}, {"member": "2.8 per nm², or 3/4 for each (1×1) cell of the unreconstructed face", "note": "Bonds cut: 3 Zr–O and 3 Zr–F. It had 4 of its 4 ligands already.", "r²SCAN+rVV10": 4.69, "RPBE": 1.81, "rev-vdW-DF2": 3.83, "HSE06": 3.38}, {"member": "3.7 per nm², or 1 for each (1×1) cell of the unreconstructed face", "note": "Bonds cut: 4 Zr–O and 7 Zr–F. It had 3 of its 4 ligands, but by the net change it left 3 of those behind, and took 4 from other atoms.", "r²SCAN+rVV10": 4.46, "RPBE": 1.28, "rev-vdW-DF2": 3.55, "HSE06": 3.09}, {"member": "5.6 per nm², or 3/2 for each (1×1) cell of the unreconstructed face", "note": "Bonds cut: 3 Zr–O and 9 Zr–F. It had 4 of its 4 ligands, but by the net change it left 3 of those behind, and took 3 from other atoms.", "r²SCAN+rVV10": 3.69, "RPBE": 0.13, "rev-vdW-DF2": 2.7, "HSE06": 1.96}], "agreement": {"margin": 0.03, "all methods": {"on_each_member's_sign": {"agree": 5, "disagree": 0}, "on_each_pair's_order": {"agree": 9, "disagree": 0, "too_close_to_tell": 1}}, "RPBE against r²SCAN+rVV10": {"on_each_member's_sign": {"agree": 5, "disagree": 0}, "on_each_pair's_order": {"agree": 9, "disagree": 0, "too_close_to_tell": 1}, "mean_difference": -3.09, "mean_absolute_difference_as_percent_of_the_mean_size": 68.4, "mean_absolute_difference_in_changes_between_members_as_percent_of_their_mean_size": 55.8}, "rev-vdW-DF2 against r²SCAN+rVV10": {"on_each_member's_sign": {"agree": 5, "disagree": 0}, "on_each_pair's_order": {"agree": 9, "disagree": 0, "too_close_to_tell": 1}, "mean_difference": -0.902, "mean_absolute_difference_as_percent_of_the_mean_size": 20.0, "mean_absolute_difference_in_changes_between_members_as_percent_of_their_mean_size": 10.3}, "HSE06 against r²SCAN+rVV10": {"on_each_member's_sign": {"agree": 5, "disagree": 0}, "on_each_pair's_order": {"agree": 9, "disagree": 0, "too_close_to_tell": 1}, "mean_difference": -1.4, "mean_absolute_difference_as_percent_of_the_mean_size": 31.0, "mean_absolute_difference_in_changes_between_members_as_percent_of_their_mean_size": 31.6}}}, {"quantity": "the mean energy of O(surface) + 2 HF(g) → 2 F(surface) + H₂O(g), with the RPA, in eV", "methods_and_checks": ["r²SCAN+rVV10, as for the other mean energy. The RPA is exact exchange and the random-phase approximation's correlation on PBEsol's orbitals, in the DFT code, as single points without spin on the r²SCAN+rVV10 structures, and rSE adds renormalised single excitations. The slabs have one shifted k-point, or 2×2 where that needed a large correction, and 10 Å or more of vacuum, and the response a cutoff of 200 eV, with the DFT code's own corrections for the mesh and that cutoff. A 2×2 mesh moved three such energies by at most 2%, and six with large corrections by 1 to 22% (about 0.02 eV at most). 400 eV moved three on Si(100) by about 1%. These values haven't been checked against measurements."], "members": [{"member": "0.9 per nm², or 1/4 for each (1×1) cell of the unreconstructed face", "note": "rSE may overbind on a metal with an empty d shell: against 13 measured adsorptions on TiO₂ it did so by a mean 29% (0.23 eV), where the plain RPA erred by 8%.", "r²SCAN+rVV10": -1.88, "RPA": -1.59, "RPA+rSE": -1.95}, {"member": "1.9 per nm², or 1/2 for each (1×1) cell of the unreconstructed face", "note": "rSE may overbind on a metal with an empty d shell: against 13 measured adsorptions on TiO₂ it did so by a mean 29% (0.23 eV), where the plain RPA erred by 8%.", "r²SCAN+rVV10": -1.82, "RPA": -1.54, "RPA+rSE": -1.89}, {"member": "2.8 per nm², or 3/4 for each (1×1) cell of the unreconstructed face", "note": "rSE may overbind on a metal with an empty d shell: against 13 measured adsorptions on TiO₂ it did so by a mean 29% (0.23 eV), where the plain RPA erred by 8%.", "r²SCAN+rVV10": -1.77, "RPA": -1.48, "RPA+rSE": -1.84}, {"member": "3.7 per nm², or 1 for each (1×1) cell of the unreconstructed face", "note": "rSE may overbind on a metal with an empty d shell: against 13 measured adsorptions on TiO₂ it did so by a mean 29% (0.23 eV), where the plain RPA erred by 8%.", "r²SCAN+rVV10": -1.75, "RPA": -1.46, "RPA+rSE": -1.81}, {"member": "5.6 per nm², or 3/2 for each (1×1) cell of the unreconstructed face", "note": "rSE may overbind on a metal with an empty d shell: against 13 measured adsorptions on TiO₂ it did so by a mean 29% (0.23 eV), where the plain RPA erred by 8%.", "r²SCAN+rVV10": -1.58, "RPA": -1.25, "RPA+rSE": -1.63}], "agreement": {"margin": 0.03, "all methods": {"on_each_member's_sign": {"agree": 5, "disagree": 0}, "on_each_pair's_order": {"agree": 9, "disagree": 0, "too_close_to_tell": 1}}, "RPA against r²SCAN+rVV10": {"on_each_member's_sign": {"agree": 5, "disagree": 0}, "on_each_pair's_order": {"agree": 9, "disagree": 0, "too_close_to_tell": 1}, "mean_difference": 0.296, "mean_absolute_difference_as_percent_of_the_mean_size": 16.8, "mean_absolute_difference_in_changes_between_members_as_percent_of_their_mean_size": 14.9}, "RPA+rSE against r²SCAN+rVV10": {"on_each_member's_sign": {"agree": 5, "disagree": 0}, "on_each_pair's_order": {"agree": 9, "disagree": 0, "too_close_to_tell": 1}, "mean_difference": -0.064, "mean_absolute_difference_as_percent_of_the_mean_size": 3.6, "mean_absolute_difference_in_changes_between_members_as_percent_of_their_mean_size": 7.5}}}]}